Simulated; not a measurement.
{"formula": "CeNi3In6", "space_group": "Pmmn", "property": "relaxed structure and formation energy", "method": {"name": "r²SCAN", "program": "dft", "known_error": "On alloys and other crystals with few anions or none in our tests, it missed measured formation enthalpies by 0.05 eV per atom and volumes by 1.5% on average. Its competing phases and elements may have used any of our builds. Put on one zero, their energies agreed within 0.13 meV per atom in nine of ten, but about one magnetic run in fifty ended in another state."}, "notes": ["A learned potential took the relaxation's first steps, and DFT finished it. No distortion of lower symmetry was looked for, except any that an order of spins or orbitals brings, so the crystal may be unstable against one.", "The hull is built from a list of measured and predicted phases of these elements, in the same method. Most of those were relaxed by a learned potential and then loosely by DFT, which in a few left the potential's cell as it was.", "In our tests the cohesive energies of 22 transition metals missed by 0.4 eV per atom on average, and a compound carries its elements' errors in proportion.", "The states at the Fermi level are averaged over about 0.1 eV.", "A label such as Ni1 counts that element's sites, in the structure's order.", "The formation energy is relative to fcc Ce, ferromagnetic fcc Ni and tetragonal In.", "Our list of phases has no other structure of this formula, so none was compared.", "r²SCAN leaves the 4f electron of trivalent Ce at the Fermi level, which can make an insulator a metal. A partly filled 4f shell has several states in r²SCAN, and a calculation can end in one that is up to 0.1 eV per atom above the lowest.", "r²SCAN can give a metal moments that are too large, or that the real one lacks, and can choose the wrong order.", "The moment on Ce is the spin alone, without the orbital moment, which opposes the spin and is usually larger."], "caution": "Some of these results are doubtful; see the notes after them.", "structure": {"origin_choice": 2, "cell": {"a": 4.359, "b": 7.576, "c": 12.059}, "sites": [["Ce", "2a", 0.25, 0.25, 0.1757], ["Ni", "2b", 0.25, 0.75, 0.034], ["Ni", "4e", 0.25, 0.5752, 0.4342], ["In", "2a", 0.25, 0.25, 0.49], ["In", "2b", 0.25, 0.75, 0.2495], ["In", "4e", 0.25, 0.0516, 0.9165], ["In", "4e", 0.25, 0.5462, 0.6606]], "relaxed_in": "r²SCAN", "before_relaxation": {"source": "a calculated one from the Materials Project", "space_group": "Pmmn", "origin_choice": 2, "cell": {"a": 4.411, "b": 7.705, "c": 11.871}, "sites": [["Ce", "2a", 0.25, 0.25, 0.176], ["Ni", "2b", 0.25, 0.75, 0.0296], ["Ni", "4e", 0.25, 0.5744, 0.4347], ["In", "2a", 0.25, 0.25, 0.4879], ["In", "2b", 0.25, 0.75, 0.2486], ["In", "4e", 0.25, 0.0501, 0.9157], ["In", "4e", 0.25, 0.5496, 0.664]]}}, "values": {"formation_energy_eV_per_atom": -0.35, "energy_above_hull_meV_per_atom": 13, "cohesive_energy_eV_per_atom": 3.58, "band_gap_eV": 0.0, "states_at_fermi_level_per_eV_per_atom": 0.45, "unenhanced_sommerfeld_coefficient_mJ_per_K2_per_mol_of_atoms": 1.05, "density_g_per_cm3": 8.38, "volume_Å3_per_atom": 19.91, "magnetic_order": "antiferromagnetic", "kind_of_order_is_decided_in_this_method": false, "net_moment_μB_per_formula_unit": 0.0, "dimensions_of_bonding": 3, "is_polar": false, "nearest_neighbours_Å": {"Ni–In": 2.55, "Ce–In": 3.32}, "neighbours": {"Ce": "13 In at 3.32 to 3.89 Å and 2 Ni at 3.34 Å", "Ni1": "7 In (1 at 2.60, 2 at 2.69 and 4 at 2.71 Å) and 2 Ce at 3.34 Å", "Ni2": "7 In at 2.55 to 2.74 Å and 3 Ni (1 at 2.65 and 2 at 2.93 Å)", "In1": "6 Ni (2 at 2.55 and 4 at 2.71 Å), 6 In (2 at 3.04 and 4 at 3.23 Å) and 1 Ce at 3.79 Å", "In2": "3 Ni (2 at 2.59 and 1 at 2.60 Å), 8 In (4 at 3.31 and 4 at 3.32 Å) and 2 Ce at 3.89 Å [2 more In at 3.82 Å]", "In3": "3 Ni (1 at 2.69 and 2 at 2.71 Å), 6 In at 3.01 to 3.32 Å and 3 Ce (2 at 3.35 and 1 at 3.47 Å)", "In4": "3 Ni (2 at 2.63 and 1 at 2.74 Å), 7 In at 3.04 to 3.31 Å and 2 Ce at 3.32 Å"}, "lowest_mixture_of_other_formulas": [{"formula": "CeNiIn4", "space_group": "Cmcm", "share_of_atoms": 0.6, "formation_energy_eV_per_atom": -0.458, "structure_is_from": "the Materials Project"}, {"formula": "NiIn", "space_group": "P6/mmm", "share_of_atoms": 0.4, "formation_energy_eV_per_atom": -0.222, "structure_is_from": "the Materials Project"}], "energy_above_that_mixture_meV_per_atom": 13}, "notes_on_the_results": {"notes": ["The relaxed crystal is itself among the listed phases, one from the Materials Project, and the Materials Project or the COD lists a sample in its space group.", "The magnetic order is undecided, since the lowest states are too close to rank with confidence."]}, "run_times": {"relaxation_and_ground_state": ["r²SCAN single point (20 atoms, 30 k-points, spin-polarised): 3.7 min on 4 vCPUs (AMD EPYC).", "r²SCAN single point, 8 runs (spin-polarised): from 99 s (20 atoms, 112 k-points, light settings) to 13 min (40 atoms, 56 k-points, light settings) on 16 vCPUs (AMD EPYC), summing to 48 min.", "r²SCAN single point, 2 runs (40 atoms, spin-polarised): 2.5 min (72 k-points, light settings) and 14 min (120 k-points) on 32 vCPUs.", "r²SCAN relaxation, 2 runs (spin-polarised): 7.2 min (20 atoms, 135 k-points, 6 steps) and 71 min (40 atoms, 120 k-points, 4 steps) on 16 vCPUs (AMD EPYC).", "r²SCAN single point (20 atoms, 112 k-points, light settings): 29 s on 4 vCPUs (AMD EPYC).", "r²SCAN single point with band energies (40 atoms, 120 k-points, bands at 117 k-points, spin-polarised): 32 min on 32 vCPUs (Intel Xeon).", "Together these used 60 vCPU-hours."]}}